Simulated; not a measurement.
{"formula": "KAlF4", "space_group": "P2_1/m", "property": "relaxed structure and formation energy", "method": {"name": "r²SCAN", "program": "dft", "known_error": "On oxides and halides in our tests, it missed measured formation enthalpies by 0.07 eV per atom and volumes by 1% on average. Its competing phases and elements may have used any of our builds. Put on one zero, their energies agreed within 0.13 meV per atom in nine of ten, but about one magnetic run in fifty ended in another state."}, "notes": ["A learned potential took the relaxation's first steps, and DFT finished it. No distortion of lower symmetry was looked for, except any that an order of spins or orbitals brings, so the crystal may be unstable against one.", "The hull is built from a list of measured and predicted phases of these elements, in the same method. Most of those were relaxed by a learned potential and then loosely by DFT, which in a few left the potential's cell as it was.", "A label such as K1 counts that element's sites, in the structure's order.", "The formation energy is relative to bcc K, fcc Al and F₂ molecules.", "The gap of a halide in r²SCAN is typically 25 to 35% too narrow, by our tests."], "values": {"formation_energy_eV_per_atom": -3.653, "energy_above_hull_meV_per_atom": 0, "cohesive_energy_eV_per_atom": 4.98, "band_gap_eV": 8.02, "gap_is_direct": true, "least_direct_gap_eV": 8.02, "density_g_per_cm3": 2.89, "volume_Å3_per_atom": 13.61, "magnetic_order": "none", "dimensions_of_bonding": 3, "is_polar": false, "nearest_neighbours_Å": {"Al–F": 1.76, "K–F": 2.61}, "neighbours": {"K1": "9 F (6 at 2.63 to 2.64 and 3 at 3.13 to 3.15 Å) [2 more F at 3.63 to 3.67 Å]", "K2": "7 F (4 at 2.61, 2 at 2.62 and 1 at 2.98 Å) [4 more F at 3.50 to 3.58 Å]", "Al1 and Al2": "6 F at 1.76 to 1.85 Å [AlF₆ octahedron]", "F1, F2 and F3": "2 Al at 1.84 to 1.85 Å (157 to 168° apart) and 1 K at 2.98 to 3.15 Å", "F4 and F5": "1 Al at 1.76 Å and 3 K at 2.61 to 2.64 Å"}, "shortest_distances_of_other_pairs_Å": {"Al–Al": 3.62, "K–K": 3.66, "K–Al": 3.76}, "lowest_mixture_of_other_formulas": [{"formula": "K2AlF5", "space_group": "Pnma", "share_of_atoms": 0.667, "formation_energy_eV_per_atom": -3.531, "structure_is_by_analogy": true}, {"formula": "AlF3", "space_group": "R-3c", "share_of_atoms": 0.333, "formation_energy_eV_per_atom": -3.87, "structure_is_from": "the Materials Project"}], "energy_above_that_mixture_meV_per_atom": -9}, "measured": ["Measured at an unlisted temperature: a = 6.407 Å, b = 7.237 Å, c = 7.340 Å and β = 106.80° (Launay et al., Journal de physique, 1985; COD 1000208). The relaxed volume is 0.2% larger. In the measured cell, the relaxed fractional coordinates put every atom within 0.07 Å of its measured place.", "Measured: volume 13.58 Å³/atom (diffraction)."], "structure": {"cell": {"a": 6.411, "b": 7.239, "c": 7.344, "beta": 106.63}, "sites": [["K", "2e", 0.4458, 0.25, 0.3619], ["K", "2e", 0.4629, 0.25, 0.8643], ["Al", "2a", 0, 0, 0], ["Al", "2c", 0, 0, 0.5], ["F", "2e", 0.9471, 0.25, 0.9624], ["F", "2e", 0.9549, 0.25, 0.5138], ["F", "4f", 0.0052, 0.0266, 0.2513], ["F", "4f", 0.2841, 0.0333, 0.5768], ["F", "4f", 0.2822, 0.039, 0.064]], "relaxed_in": "r²SCAN", "before_relaxation": {"source": "a measured one from the Crystallography Open Database", "space_group": "P2_1/m", "cell": {"a": 6.407, "b": 7.237, "c": 7.34, "beta": 106.8}, "sites": [["K", "2e", 0.456, 0.25, 0.367], ["K", "2e", 0.459, 0.25, 0.869], ["Al", "2a", 0, 0, 0], ["Al", "2c", 0, 0, 0.5], ["F", "2e", 0.949, 0.25, 0.971], ["F", "2e", 0.956, 0.25, 0.5126], ["F", "4f", 0.0077, 0.0205, 0.2581], ["F", "4f", 0.284, 0.0361, 0.5738], ["F", "4f", 0.2836, 0.037, 0.0712]]}}, "notes_on_the_results": {"notes": ["Through its 6 F, each Al shares corners with 4 Al (Al–F–Al 157 to 168°). That count leaves out K.", "Another structure of this formula, one built by analogy with a form of RbAlF₄, in space group Pmmn, lies 3 meV per atom above the crystal, which counts as a tie, and its volume is about 5% smaller.", "No moments survive from a start with parallel spins.", "The band gap is direct, at Γ. The valence bands are as high at a point near k = (0.27, 0, −0.06), to within 0.01 eV. Here k is in the reciprocal axes of the conventional cell."]}, "run_times": {"relaxation_and_ground_state": ["r²SCAN single point (24 atoms, 30 k-points, spin-polarised): 16 s on 4 vCPUs (AMD EPYC).", "r²SCAN single point (24 atoms, 120 k-points): 9 s on 16 vCPUs (AMD EPYC).", "r²SCAN relaxation (24 atoms, 30 k-points, 5 steps): 10 s on 16 vCPUs (AMD EPYC).", "r²SCAN single point with band energies (24 atoms, 30 k-points, bands at 75 k-points): 11 s on 16 vCPUs (AMD EPYC).", "r²SCAN single point with band energies, 2 runs (24 atoms, 30 k-points): 14 s (bands at 15 k-points) and 15 s (bands at 10 k-points) on 4 vCPUs (AMD EPYC).", "Together these used 11 vCPU-minutes."]}}